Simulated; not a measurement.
{"material": "amorphous SiO₂/largely crystalline HfO₂ with an oxide layer of 75% Yb and 25% Sr", "family": "dipole layers between amorphous silica and largely crystalline hafnia", "design": {"dopant": "Yb", "codopant": "Sr", "share": 25}, "added_cations_1e14_per_cm2": {"Sr": 1.81, "Yb": 5.44}, "method": "Learned potentials made this structure. NEP89 quenched the two films, and PET-MAD relaxed them, and then, with every mass set to 25 u, melted the middle of the stack at 5000 K, held it at 3200 K for 4.5 ps, cooled it to 1400 K in 9 ps and then to 100 K, and relaxed it. r²SCAN in VASP at 420 eV (PAW, Γ point, dipole correction) then relaxed it for up to 12 steps, towards 0.12 eV/Å. Atoms tagged 0 stayed where the potentials put them, and those tagged 2 moved as one body. A threshold shift is the vacuum step of a blank, which is the same stack with a layer of HfO₂, less this stack's. The learned potential is poor for open 4f shells, so it melted Lu in place of Yb, and only the DFT relaxation tells the two apart. There Yb is trivalent, with its 4f electrons held in the core, so their levels are left out of the gap. Our DFT code has no PAW file of Eu, Gd or Yb with 4f in the core, so VASP calculated these cells. The undoped ones are our DFT code's.", "check_against_measurements": "This method missed its check: for six elements, differences between mean shifts were 0.32 V off, where 0.25 was allowed and predicting no change gives 0.44. That supports a large change's direction, and not its size. The other quantities are unchecked. Measured with Sr alone, in other stacks: the most negative of five caps of unknown dose (Kirsch et al., Applied Physics Letters, 2008), whose shifts were 0.25 to 0.6 V in size (Sivasubramani et al., VLSI Symposium 2007). No measured shift was compared for Yb.", "limits": "There is no silicon channel, gate metal or fixed charge, and the layer was put at the interface by hand. The potentials have no explicit long-range electrostatics. PET-MAD's energies favour large dipoles more than r²SCAN's do, so it probably exaggerates differences between layers. The slab's free faces can set its gap. The melt's height is fixed by an assumed volume for each oxide, which the added thickness mostly repeats.", "note": "This is one small glass. Its step scatters from glass to glass by 0.6 to 1.2 V, depending on the layer, so only the mean of many is a prediction. A state's shares are of its weight inside VASP's PAW spheres, and another division would give other shares.", "zero_of_the_shifts": "The blank only adds HfO₂ to HfO₂, which should shift nothing, yet its vacuum step lies 0.26 ± 0.05 V from that of the stack with no layer, for an unknown cause. So the zero of these shifts is unsure by about that much, and those from the blank were mostly more negative than the measured ones.", "threshold_shift_of_all_cells_V": {"mean": -0.468, "standard_error": 0.078, "cells": 127, "mean_from_the_stack_with_no_layer": -0.205}, "r2SCAN": {"vacuum_step_hafnia_less_silica_eV": -0.724, "slab_gap_eV": 4.495, "highest_filled_state_shares": {"O": 0.95, "Si": 0.0, "Hf": 0.05, "Yb": 0.0, "Sr": 0.0}, "lowest_empty_state_shares": {"O": 0.32, "Si": 0.08, "Hf": 0.2, "Yb": 0.36, "Sr": 0.03}, "threshold_shift_V": -0.921, "largest_force_left_eV_per_angstrom": 0.214, "dopants": {"Sr": {"effective_coordination_number": 4.93, "oxygen_bond_angstrom": 2.519, "share_of_its_oxygens_on_Si": 0.8, "share_of_its_oxygens_on_Hf": 0.2}, "Yb": {"effective_coordination_number": 4.91, "oxygen_bond_angstrom": 2.171, "share_of_its_oxygens_on_Si": 0.48, "share_of_its_oxygens_on_Hf": 0.43}}, "Si_O_Si_bridges": 42, "oxygens_on_one_Si": 12, "O_O_bonds": 0}, "structure_from_the_learned_potentials": {"cell_angstrom": [10.5, 10.5, 29.0], "elements": "O O O O O O Si Si Si O O O Si O Si Si Si Si O O O O O Si O O O Si O O Si O O O Si O O O Si O O Si O O O O O Si Si O Si O O O O O Si O O Si O Si O Si Si Si O O Si O O O O Hf Hf O Hf Hf O O Hf O O O Hf O O O O O O O Hf O Hf O O O O O Hf Hf O O O Hf Hf Hf O Hf O Hf O O O Hf O Hf O O O O O Hf O O O O O Hf O O Hf O Hf O O O Hf O O Hf Hf O O Yb Sr O Sr O Yb O Yb O O O O Yb O O Yb Yb O", "tags": "1100110000001101000110000111010110110110110000010000101110000101010101111222211212222121212221212122212221121111211212122121111222121111111122121111111111111111111", "positions_angstrom": [[1.361, 3.15, 14.187], [4.334, 6.798, 12.704], [2.245, 6.961, 5.888], [9.739, 0.756, 5.101], [0.354, 0.311, 12.18], [6.244, 9.982, 10.485], [4.377, 3.445, 6.669], [8.325, 4.834, 6.45], [2.793, 5.748, 6.816], [3.972, 4.904, 6.037], [1.731, 2.239, 8.739], [9.006, 8.667, 5.429], [3.104, 7.756, 12.132], [1.735, 6.904, 12.372], [6.05, 4.673, 8.677], [7.487, 9.523, 11.401], [5.438, 9.182, 6.506], [8.047, 7.608, 6.226], [8.058, 1.578, 6.872], [3.753, 5.124, 10.672], [3.503, 7.71, 10.496], [2.16, 9.079, 7.639], [0.265, 2.458, 6.678], [9.608, 6.411, 8.46], [4.755, 3.789, 8.23], [6.927, 4.012, 9.822], [9.582, 6.337, 12.707], [9.166, 7.12, 11.346], [3.973, 8.956, 5.83], [5.976, 4.785, 12.262], [6.451, 1.424, 6.75], [8.012, 3.127, 11.992], [0.859, 5.786, 14.528], [10.213, 9.863, 7.308], [0.872, 4.367, 15.24], [8.788, 10.364, 10.816], [1.187, 9.284, 5.231], [5.563, 6.141, 9.227], [2.826, 2.927, 13.494], [9.506, 5.06, 7.562], [9.313, 6.175, 10.038], [4.408, 5.253, 12.227], [5.422, 9.258, 8.149], [1.712, 4.614, 7.288], [3.032, 2.526, 6.556], [6.487, 8.022, 6.099], [5.645, 2.652, 6.038], [4.002, 6.438, 9.608], [9.346, 2.083, 6.012], [3.34, 6.514, 8.129], [2.411, 8.58, 6.103], [6.914, 4.845, 7.296], [3.025, 9.195, 12.83], [8.411, 7.38, 7.835], [0.7, 9.809, 9.626], [10.259, 8.3, 11.323], [10.375, 9.874, 10.988], [0.404, 7.352, 8.232], [8.251, 6.157, 5.513], [1.647, 2.975, 7.31], [6.047, 0.08, 5.946], [0.493, 6.897, 13.445], [5.942, 1.275, 8.283], [6.605, 3.503, 11.342], [10.173, 9.781, 5.687], [5.364, 0.008, 9.181], [8.738, 3.546, 5.528], [4.005, 0.463, 9.876], [0.667, 8.96, 8.252], [2.734, 2.074, 12.135], [7.292, 10.149, 12.888], [5.689, 1.487, 19.624], [3.819, 6.21, 18.156], [2.065, 4.29, 22.366], [9.062, 4.284, 22.372], [0.313, 0.148, 22.075], [0.318, 6.873, 23.468], [7.287, 7.828, 19.703], [7.376, 6.332, 18.09], [7.316, 5.399, 22.088], [9.174, 10.336, 18.613], [7.316, 0.15, 22.082], [5.567, 5.729, 23.899], [0.297, 2.87, 21.884], [3.814, 1.62, 23.467], [9.056, 6.696, 19.999], [2.063, 0.48, 23.885], [3.902, 3.681, 18.183], [5.562, 2.918, 23.852], [5.598, 6.678, 19.844], [2.073, 8.173, 23.831], [3.832, 8.122, 21.879], [0.309, 1.621, 23.467], [9.072, 4.005, 20.301], [3.823, 6.875, 23.467], [9.868, 3.872, 15.6], [9.068, 8.17, 23.845], [8.601, 1.01, 17.049], [2.069, 5.733, 23.891], [2.056, 2.92, 23.834], [5.568, 9.535, 22.363], [0.38, 7.752, 19.759], [9.064, 0.475, 23.892], [3.817, 0.15, 22.073], [5.573, 8.171, 23.842], [7.316, 2.669, 19.848], [4.494, 2.497, 16.44], [5.568, 4.284, 22.375], [5.579, 4.018, 20.179], [3.817, 2.473, 19.772], [0.145, 3.72, 18.284], [5.621, 5.134, 18.367], [5.559, 0.475, 23.89], [2.126, 1.37, 19.945], [2.086, 6.637, 19.942], [7.312, 1.621, 23.474], [3.691, 9.066, 18.165], [9.064, 9.534, 22.365], [5.62, 4.124, 16.352], [9.071, 5.728, 23.896], [3.822, 2.871, 21.886], [3.672, 1.226, 17.969], [3.82, 5.397, 22.082], [2.055, 10.396, 18.297], [7.44, 2.0, 14.327], [5.568, 9.172, 20.193], [0.323, 6.258, 18.192], [9.055, 2.918, 23.85], [7.31, 2.868, 21.889], [2.066, 9.539, 22.359], [9.045, 9.187, 20.276], [0.314, 5.396, 22.082], [3.811, 7.749, 19.709], [2.082, 3.934, 20.131], [0.341, 2.507, 19.822], [8.928, 1.432, 19.891], [0.343, 1.102, 18.322], [1.603, 0.302, 16.205], [2.062, 5.121, 18.394], [7.465, 3.82, 18.266], [0.312, 8.121, 21.882], [7.32, 6.875, 23.474], [9.084, 5.196, 18.633], [7.322, 8.119, 21.884], [3.769, 2.137, 14.567], [5.439, 10.319, 18.308], [4.721, 0.478, 12.492], [3.497, 4.376, 13.206], [7.51, 4.273, 14.682], [7.408, 9.274, 18.175], [3.327, 2.412, 10.1], [1.953, 4.332, 16.436], [1.16, 10.118, 14.182], [5.754, 0.929, 16.398], [7.732, 7.91, 11.373], [9.781, 0.68, 14.613], [5.38, 2.471, 11.239], [10.443, 1.834, 16.339], [0.267, 9.089, 18.231], [2.034, 9.194, 20.167], [7.564, 0.354, 15.409], [8.841, 1.367, 12.796], [0.278, 8.293, 14.174]]}, "structure_after_r2SCAN": {"cell_angstrom": [10.5, 10.5, 29.0], "elements": "O O O O O O Si Si Si O O O Si O Si Si Si Si O O O O O Si O O O Si O O Si O O O Si O O O Si O O Si O O O O O Si Si O Si O O O O O Si O O Si O Si O Si Si Si O O Si O O O O Hf Hf O Hf Hf O O Hf O O O Hf O O O O O O O Hf O Hf O O O O O Hf Hf O O O Hf Hf Hf O Hf O Hf O O O Hf O Hf O O O O O Hf O O O O O Hf O O Hf O Hf O O O Hf O O Hf Hf O O Yb Sr O Sr O Yb O Yb O O O O Yb O O Yb Yb O", "tags": "1100110000001101000110000111010110110110110000010000101110000101010101111222211212222121212221212122212221121111211212122121111222121111111122121111111111111111111", "positions_angstrom": [[1.036, 2.784, 13.75], [4.19, 6.472, 12.777], [2.245, 6.961, 5.888], [9.739, 0.756, 5.101], [0.394, 0.18, 12.208], [6.26, 9.925, 10.429], [4.377, 3.445, 6.669], [8.325, 4.834, 6.45], [2.793, 5.748, 6.816], [3.972, 4.904, 6.037], [1.731, 2.239, 8.739], [9.006, 8.667, 5.429], [2.938, 7.397, 12.22], [1.62, 6.47, 12.486], [6.05, 4.673, 8.677], [7.456, 9.383, 11.356], [5.438, 9.182, 6.506], [8.047, 7.608, 6.226], [8.058, 1.578, 6.872], [3.722, 4.911, 10.639], [3.337, 7.467, 10.592], [2.16, 9.079, 7.639], [0.265, 2.458, 6.678], [9.608, 6.411, 8.46], [4.755, 3.789, 8.23], [6.888, 3.974, 9.838], [9.465, 6.132, 12.677], [9.177, 7.003, 11.353], [3.973, 8.956, 5.83], [5.874, 4.539, 12.305], [6.451, 1.424, 6.75], [7.96, 2.951, 12.009], [0.504, 5.215, 14.579], [10.213, 9.863, 7.308], [0.55, 3.691, 15.068], [8.786, 10.259, 10.897], [1.187, 9.284, 5.231], [5.523, 6.106, 9.269], [2.577, 2.565, 13.254], [9.506, 5.06, 7.562], [9.369, 6.107, 10.019], [4.296, 4.943, 12.25], [5.422, 9.258, 8.149], [1.712, 4.614, 7.288], [3.032, 2.526, 6.556], [6.487, 8.022, 6.099], [5.645, 2.652, 6.038], [3.943, 6.304, 9.634], [9.346, 2.083, 6.012], [3.34, 6.514, 8.129], [2.411, 8.58, 6.103], [6.914, 4.845, 7.296], [2.848, 8.849, 12.879], [8.411, 7.38, 7.835], [0.658, 9.74, 9.65], [10.282, 8.189, 11.414], [10.375, 9.759, 11.033], [0.404, 7.352, 8.232], [8.251, 6.157, 5.513], [1.647, 2.975, 7.31], [6.047, 0.08, 5.946], [0.357, 6.439, 13.552], [5.942, 1.275, 8.283], [6.579, 3.346, 11.329], [10.173, 9.781, 5.687], [5.378, -0.005, 9.168], [8.738, 3.546, 5.528], [3.974, 0.361, 9.807], [0.667, 8.96, 8.252], [2.645, 1.896, 11.813], [7.146, 9.857, 12.855], [5.471, 0.256, 19.318], [3.564, 5.031, 17.918], [1.792, 2.998, 22.066], [8.789, 2.992, 22.072], [0.04, -1.144, 21.774], [0.045, 5.581, 23.167], [7.013, 6.625, 19.397], [7.086, 5.109, 17.726], [7.043, 4.107, 21.787], [8.9, 9.132, 18.311], [7.043, -1.142, 21.781], [5.294, 4.438, 23.598], [0.024, 1.578, 21.583], [3.541, 0.328, 23.167], [8.746, 5.479, 19.68], [1.79, -0.812, 23.584], [3.513, 2.5, 17.968], [5.288, 1.626, 23.551], [5.354, 5.466, 19.56], [1.8, 6.881, 23.53], [3.559, 6.83, 21.578], [0.036, 0.33, 23.166], [8.81, 2.764, 20.001], [3.55, 5.584, 23.166], [9.581, 3.121, 15.471], [8.795, 6.879, 23.544], [8.3, -0.061, 16.891], [1.796, 4.442, 23.59], [1.783, 1.628, 23.533], [5.295, 8.243, 22.062], [0.095, 6.559, 19.448], [8.791, -0.817, 23.592], [3.544, -1.142, 21.772], [5.3, 6.88, 23.542], [7.084, 1.425, 19.544], [4.025, 1.425, 16.197], [5.294, 2.992, 22.074], [5.298, 2.756, 19.888], [3.594, 1.24, 19.51], [-0.117, 2.503, 18.024], [5.33, 3.928, 18.138], [5.286, -0.817, 23.589], [1.882, 0.161, 19.695], [1.821, 5.46, 19.663], [7.039, 0.33, 23.174], [3.412, 7.907, 17.868], [8.79, 8.242, 22.064], [5.194, 3.018, 16.197], [8.798, 4.436, 23.596], [3.549, 1.579, 21.585], [3.469, 0.034, 17.774], [3.547, 4.105, 21.782], [1.811, 9.279, 18.105], [7.323, 1.592, 14.284], [5.274, 7.953, 19.866], [0.046, 5.05, 17.961], [8.782, 1.626, 23.549], [7.037, 1.576, 21.588], [1.793, 8.247, 22.058], [8.799, 7.945, 19.966], [0.041, 4.104, 21.781], [3.558, 6.572, 19.406], [1.776, 2.707, 19.894], [0.075, 1.286, 19.581], [8.65, 0.185, 19.646], [0.056, -0.118, 18.137], [1.488, -0.248, 16.074], [1.818, 3.963, 18.205], [7.207, 2.624, 17.978], [0.039, 6.829, 21.581], [7.047, 5.583, 23.173], [8.808, 3.994, 18.349], [7.049, 6.828, 21.583], [3.333, 1.523, 14.278], [5.186, 9.138, 17.945], [4.52, 0.202, 12.326], [3.392, 3.985, 13.177], [7.138, 3.768, 14.884], [7.14, 8.072, 17.906], [3.416, 2.37, 9.965], [1.666, 3.397, 16.189], [1.054, 9.663, 14.094], [5.345, -0.063, 15.978], [7.745, 7.786, 11.251], [9.596, 0.113, 14.507], [5.395, 2.276, 11.16], [10.143, 1.02, 16.354], [0.035, 7.92, 17.935], [1.771, 7.987, 19.884], [7.297, -0.236, 15.074], [8.883, 1.257, 12.849], [0.264, 7.812, 14.334]]}, "run_times": ["melt and quench of 2 cells with the learned potential PET-MAD, 64 runs (163 atoms): 2,283 to 5,986 s each on 4 vCPUs (AMD EPYC, Intel Xeon).", "r²SCAN relaxation in VASP, 127 runs (163 atoms): 1,312 to 5,011 s each on 16 vCPUs (AMD EPYC, Intel Xeon).", "HSE06 single point in VASP, 4 runs (163 atoms): 970 to 1,998 s each on 16 vCPUs (AMD EPYC)."]}